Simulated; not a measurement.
{"formula": "YbTe", "space_group": "Fm-3m", "property": "relaxed structure and ground state", "method": {"name": "PBE+D3", "program": "dft", "in_general": "The crystal is relaxed with density functional theory in a plane-wave PAW code, using PBE+D3, with spin. That is PBE, a GGA functional, with the D3(BJ) correction for dispersion forces. DFT starts from a learned potential's guess (PET-MAD or PET-OMat) where that lies near the starting structure, and from the starting structure too where the guess goes far. A few collinear magnetic orders are tried wherever a moment survives, and the relaxation keeps the starting symmetry unless such an order lowers it. All this is at 0 K, for perfectly ordered crystals, without zero-point energy, spin–orbit coupling or a Hubbard U."}, "caution": "Some of these results are doubtful; see the notes after them.", "values": {"volume_Å3_per_atom": 29.51, "density_g_per_cm3": 8.46, "formation_energy_eV_per_atom": -1.565, "band_gap_eV": 0.0, "magnetic_order": "none"}, "structure": {"cell": {"a": 6.181}, "sites": [["Yb", "4a", 0, 0, 0], ["Te", "4b", 0.5, 0.5, 0.5]], "relaxed_in": "PBE+D3", "starting_structure": "a measured one from the Crystallography Open Database", "before_relaxation": {"space_group": "Fm-3m", "cell": {"a": 6.366}, "sites": [["Yb", "4a", 0, 0, 0], ["Te", "4b", 0.5, 0.5, 0.5]]}}, "measured": ["Measured at an unlisted temperature: a = 6.366 Å (Colloques Internationaux du Centre National de la Recherche Scientifique 157, 397, 1967; COD 1540129). The relaxed volume is 8.5% smaller."], "notes_on_the_results": {"notes": ["Relaxed YbTe: space group Fm-3m, 2 atoms in the primitive cell, 29.51 Å³ per atom, 8.46 g/cm³", "Neighbours: Yb has 6 Te at 3.09 Å [YbTe₆ octahedron]. Te has 6 Yb at 3.09 Å.", "Formation energy: −1.565 eV per atom, from fcc Yb (space group Fm-3m) and trigonal Te (space group P3_121).", "Magnetism: no moments. No lower state came from starting with parallel spins.", "Band gap (PBE+D3): none, as the valence and conduction bands overlap, by at least 0.20 eV. The density of states at the Fermi level, averaged over about 0.1 eV, is 0.46 per eV per atom. But PBE puts ytterbium's filled 4f states too high, which often closes a gap. The electrons here nearly fill whole bands, so the real crystal may well be a semiconductor."], "on_the_method": {"caveats": ["The density of states at the Fermi level, averaged over about 0.1 eV, is 0.46 per eV per atom. But PBE puts ytterbium's filled 4f states too high, which often closes a gap."]}}, "run_times": {"this_calculation": ["PBE+D3 single point, 4 runs (2 atoms): from 1 s (1,024 k-points, light settings) to 4 s (1,024 k-points, spin-polarised, light settings) on 4 vCPUs (Intel Xeon), summing to 10 s.", "PBE+D3 relaxation, 2 runs (2 atoms): 9 s (15×15×15 k-mesh, 3 steps) and 10 s (11×11×11 k-mesh, 5 steps) on 4 vCPUs (Intel Xeon).", "PBE+D3 single point with band energies (2 atoms, 9×9×9 k-mesh, bands at 132 k-points): 3 s on 4 vCPUs (Intel Xeon).", "s-dftd3, D3 dispersion energies at several volumes (2 atoms): 1 s on 4 vCPUs (AMD EPYC).", "Together these used 2.2 vCPU-minutes."]}}